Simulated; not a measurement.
{"formula": "La3Ga5SiO14", "space_group": "P3", "property": "Pockels effect", "method": {"name": "r²SCAN perturbation theory for χ⁽²⁾, the Raman tensors, the Born charges and the vibrations at Γ, in a clamped cell at 0 K and at low optical frequency", "program": "The DFT code, with our own scripts for combining those by Veithen, Gonze and Ghosez's formula", "known_error": "In our tests on ten bulk crystals with gaps over 1.5 eV in r²SCAN, a main entry was typically 16% from the measured one and 0.6 to 1.3 times it, but three or four times off against films of AlN and GaN, and other entries were rougher."}, "notes": ["r is in Voigt's notation, with x along a and z along c. Symmetry gives the entries that aren't listed, and all change sign in the inverted crystal.", "Each largest value is over all polarisations of the light and directions of the field. The field's sense, which isn't given, is the one that makes r positive, and its parts' signs follow that.", "A field E changes the refractive index n by −n³rE/2.", "A direction in square brackets is a lattice vector's.", "The remaining notes are on the crystal's structure and ground state.", "The gap in r²SCAN is typically 20 to 30% too narrow, by our tests."], "structure": {"cell": {"a": 8.182, "c": 5.086}, "sites": [["La", "3d", 0.329, 0.0819, 0], ["Ga", "1a", 0, 0, 0.4862], ["Ga", "1b", "1/3", "2/3", 1.0194], ["Ga", "3d", 0.098, 0.6648, 0.5038], ["Si", "1c", "2/3", "1/3", 0.5542], ["O", "1a", 0, 0, 0.8424], ["O", "1c", "2/3", "1/3", 0.2372], ["O", "3d", -0.0067, 0.7928, 0.3346], ["O", "3d", 0.121, 0.5078, 0.2707], ["O", "3d", 0.2122, 0.4378, 0.7992], ["O", "3d", 0.5137, 0.3811, 0.6917]], "relaxed_in": "r²SCAN", "starting_structure": "a calculated one from the Materials Project"}, "values": {"largest_r_pm_per_V": 7.8, "largest_n3r_pm_per_V": 55.6, "largest_n3r_over_the_permittivity_along_the_field_pm_per_V": 2.02, "of_the_largest_r": {"light_polarised": "along [1 −1 1]", "field": "at θ = 34° from z and φ = 39° from x", "electrons_part_pm_per_V": 0.38, "ions_part_pm_per_V": 7.41, "clamped_permittivity_along_the_field": 31.9, "vibrations_that_give_most": [{"frequency_cm-1": 60, "part_pm_per_V": 5.34, "kinetic_energy": "70% on O, 19% on La and 11% on Ga"}]}, "of_the_largest_n3r_over_the_permittivity": {"light_polarised": "at θ = 70° from z and φ = −34° from x", "field": "at θ = 63° from z and φ = 44° from x", "refractive_index": 1.925, "r_pm_per_V": 6.83, "electrons_part_pm_per_V": 0.52, "ions_part_pm_per_V": 6.3, "clamped_permittivity_along_the_field": 24.1, "vibrations_that_give_most": [{"frequency_cm-1": 60, "part_pm_per_V": 2.95, "kinetic_energy": "70% on O, 19% on La and 11% on Ga"}, {"frequency_cm-1": 78, "part_pm_per_V": 1.32, "kinetic_energy": "56% on Ga, 22% on La and 21% on O"}]}, "r_pm_per_V": {"r13": 6.59, "r33": 5.64, "r11": 3.34, "r41": -1.68, "r22": 1.47, "r51": 0.42}, "electrons_parts_pm_per_V": {"r13": 0.13, "r33": -0.34, "r11": 0.59, "r41": 0.0, "r22": 0.17, "r51": 0.12}, "ions_parts_pm_per_V": {"r13": 6.46, "r33": 5.99, "r11": 2.74, "r41": -1.68, "r22": 1.31, "r51": 0.29}, "refractive_indices_for_light_polarised": {"across c": 1.924, "along c": 1.932}}, "measured": ["Measured on La3Ga5SiO14 (langasite, P321): refractive index 1.909 (single crystal, at 589 nm, in the basal plane, 298 K).", "Measured on La3Ga5SiO14 (langasite, P321): refractive index 1.921 (single crystal, at 589 nm, along c, 298 K).", "Measured on La3Ga5SiO14 (P321): refractive index 1.9 (single crystal, in the basal plane, typical value)."], "ground_state": {"method": "r²SCAN", "program": "dft", "energy_above_hull_meV_per_atom": 1, "magnetic_order": "none"}, "notes_on_the_results": {"notes": ["The electrons' response keeps r²SCAN's own gap, which is about 4.5 eV on its k-mesh, though a mesh can miss the band edges. The cell is clamped, as above its acoustic resonances, so the part that a piezoelectric strain adds is left out.", "An assumed error of 0.06 eV/Å² in the force constants could change the largest r by about 1.22 pm/V.", "The product n³r is largest for about the same light and field as r.", "An assumed error of 0.06 eV/Å² in the force constants could change the r in the largest n³r over the permittivity by about 0.76 pm/V."]}, "run_times": {"this_property": ["r²SCAN DFPT Raman tensors and χ⁽²⁾ with their ground state (23 atoms, 12 k-points, 45-point k-mesh for the density and further k-points of its own for the field's response): 2.9 min on 16 vCPUs (Intel Xeon).", "r²SCAN DFPT Γ-point phonons, permittivity and Born charges with their ground state (23 atoms, 36 k-points, further k-points of its own for the field's response): 56 s on 16 vCPUs (AMD EPYC).", "Together these used 61 vCPU-minutes."]}}